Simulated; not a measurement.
{"material": "amorphous SiO₂/largely crystalline HfO₂ with an oxide layer of 75% Sn and 25% Ga", "family": "dipole layers between amorphous silica and largely crystalline hafnia", "design": {"dopant": "Sn", "codopant": "Ga", "share": 25}, "added_cations_1e14_per_cm2": {"Ga": 1.81, "Sn": 5.44}, "method": "Learned potentials made this structure. NEP89 quenched the two films, and PET-MAD relaxed them, and then, with every mass set to 25 u, melted the middle of the stack at 5000 K, held it at 3200 K for 4.5 ps, cooled it to 1400 K in 9 ps and then to 100 K, and relaxed it. r²SCAN at 500 eV (PAW, Γ point, dipole correction) then relaxed it for up to 12 steps, towards 0.12 eV/Å. Atoms tagged 0 stayed where the potentials put them, and those tagged 2 moved as one body. The undoped stacks' and crystalline oxides' values were calculated beforehand in the DFT code, with the same PAW files. A threshold shift is the vacuum step of a blank, which is the same stack with a layer of HfO₂, less this stack's.", "check_against_measurements": "This method missed its check: for six elements, differences between mean shifts were 0.32 V off, where 0.25 was allowed and predicting no change gives 0.44. That supports a large change's direction, and not its size. The other quantities are unchecked. No measured shift was compared for Ga. No measured shift was compared for Sn.", "limits": "There is no silicon channel, gate metal or fixed charge, and the layer was put at the interface by hand. The potentials have no explicit long-range electrostatics. PET-MAD's energies favour large dipoles more than r²SCAN's do, so it probably exaggerates differences between layers. The slab's free faces can set its gap. The melt's height is fixed by an assumed volume for each oxide, which the added thickness mostly repeats.", "note": "This is one small glass. Its step scatters from glass to glass by 0.6 to 1.2 V, depending on the layer, so only the mean of many is a prediction. A state's shares are as the DFT code divides it among the atoms, and another division would give other shares.", "zero_of_the_shifts": "The blank only adds HfO₂ to HfO₂, which should shift nothing, yet its vacuum step lies 0.26 ± 0.05 V from that of the stack with no layer, for an unknown cause. So the zero of these shifts is unsure by about that much, and those from the blank were mostly more negative than the measured ones.", "threshold_shift_of_all_cells_V": {"mean": 0.114, "standard_error": 0.069, "cells": 120, "mean_from_the_stack_with_no_layer": 0.375}, "r2SCAN": {"vacuum_step_hafnia_less_silica_eV": -1.543, "slab_gap_eV": 3.186, "highest_filled_state_shares": {"O": 0.94, "Si": 0.0, "Hf": 0.06, "Sn": 0.0, "Ga": 0.0}, "lowest_empty_state_shares": {"O": 0.57, "Si": 0.03, "Hf": 0.05, "Sn": 0.3, "Ga": 0.05}, "threshold_shift_V": -0.102, "largest_force_left_eV_per_angstrom": 0.094, "dopants": {"Ga": {"effective_coordination_number": 4.4, "oxygen_bond_angstrom": 1.882, "share_of_its_oxygens_on_Si": 0.12, "share_of_its_oxygens_on_Hf": 0.88}, "Sn": {"effective_coordination_number": 5.08, "oxygen_bond_angstrom": 2.024, "share_of_its_oxygens_on_Si": 0.42, "share_of_its_oxygens_on_Hf": 0.62}}, "Si_O_Si_bridges": 41, "oxygens_on_one_Si": 14, "O_O_bonds": 0}, "structure_from_the_learned_potentials": {"cell_angstrom": [10.5, 10.5, 29.0], "elements": "O O O O O O Si Si Si O O O Si O Si Si Si Si O O O O O Si O O O Si O O Si O O O Si O O O Si O O Si O O O O O Si Si O Si O O O O O Si O O Si O Si O Si Si Si O O Si O O O O Hf Hf O Hf Hf O O Hf O O O Hf O O O O O O O Hf O Hf O O O O O Hf Hf O O O Hf Hf Hf O Hf O Hf O O O Hf O Hf O O O O O Hf O O O O O Hf O O Hf O Hf O O O Hf O O Hf Hf O O O O Sn O O Sn O O Sn Ga O O O O O Ga Sn O O O Sn Sn", "tags": "11001100000011010001100001110101101101101100000100001011100001010101011112222112122221212122212121222122211211112112121221211112221211111111221211111111111111111111111", "positions_angstrom": [[3.804, 9.09, 12.736], [3.185, 4.926, 10.278], [2.245, 6.961, 5.948], [9.739, 0.756, 5.162], [1.322, 0.671, 11.071], [7.161, 10.205, 10.247], [4.377, 3.445, 6.73], [8.325, 4.834, 6.51], [2.793, 5.748, 6.877], [3.972, 4.904, 6.098], [1.731, 2.239, 8.8], [9.006, 8.667, 5.49], [4.712, 9.959, 13.741], [2.439, 6.807, 13.39], [6.05, 4.673, 8.738], [6.346, 0.501, 11.472], [5.438, 9.182, 6.566], [8.047, 7.608, 6.287], [8.058, 1.578, 6.933], [3.172, 2.353, 10.876], [3.544, 7.381, 10.822], [2.16, 9.079, 7.699], [0.265, 2.458, 6.738], [9.608, 6.411, 8.521], [4.755, 3.789, 8.29], [7.012, 3.949, 9.853], [7.208, 7.08, 12.379], [0.532, 9.798, 11.342], [3.973, 8.956, 5.891], [0.748, 8.386, 15.403], [6.451, 1.424, 6.81], [7.02, 1.984, 11.67], [5.057, 9.0, 14.959], [10.213, 9.863, 7.369], [10.414, 1.874, 15.3], [0.67, 3.21, 11.043], [1.187, 9.284, 5.291], [5.484, 6.014, 9.468], [3.627, 3.799, 11.333], [9.506, 5.06, 7.623], [9.411, 6.136, 10.107], [6.647, 5.921, 13.414], [5.422, 9.258, 8.209], [1.712, 4.614, 7.349], [3.032, 2.526, 6.616], [6.487, 8.022, 6.16], [5.645, 2.652, 6.098], [3.88, 6.272, 9.698], [9.346, 2.083, 6.072], [3.34, 6.514, 8.189], [2.411, 8.58, 6.163], [6.914, 4.845, 7.357], [6.089, 10.377, 12.929], [8.411, 7.38, 7.896], [0.178, 9.365, 9.81], [9.873, 9.994, 12.48], [1.652, 2.089, 10.399], [0.404, 7.352, 8.292], [8.251, 6.157, 5.573], [1.647, 2.975, 7.371], [6.047, 0.08, 6.007], [2.864, 7.911, 12.224], [5.942, 1.275, 8.343], [6.717, 3.548, 11.404], [10.173, 9.781, 5.748], [5.834, 10.437, 9.254], [8.738, 3.546, 5.589], [4.946, 0.386, 10.562], [0.667, 8.96, 8.313], [9.589, 3.136, 15.847], [1.441, 8.571, 11.865], [5.165, 3.795, 11.668], [4.277, 3.82, 15.333], [2.134, 4.475, 22.306], [9.131, 4.469, 22.312], [0.382, 0.334, 22.014], [0.387, 7.059, 23.407], [7.351, 8.966, 19.463], [5.985, 7.367, 19.55], [7.385, 5.584, 22.027], [7.642, 0.621, 16.971], [7.385, 0.335, 22.021], [5.636, 5.915, 23.838], [0.366, 3.056, 21.823], [3.883, 1.806, 23.407], [3.995, 4.287, 18.08], [2.132, 0.666, 23.824], [7.676, 2.663, 17.773], [5.631, 3.103, 23.791], [2.181, 9.292, 20.187], [2.142, 8.359, 23.77], [3.901, 8.308, 21.819], [0.378, 1.807, 23.406], [2.097, 1.796, 19.733], [3.892, 7.061, 23.406], [3.516, 1.62, 17.637], [9.138, 8.356, 23.784], [9.785, 7.488, 13.514], [2.138, 5.919, 23.83], [2.125, 3.105, 23.773], [5.637, 9.72, 22.302], [0.378, 8.62, 19.585], [9.134, 0.661, 23.832], [3.886, 0.335, 22.012], [5.642, 8.357, 23.782], [7.301, 2.368, 19.735], [4.049, 8.454, 19.701], [5.637, 4.47, 22.315], [5.054, 5.934, 13.461], [3.905, 2.87, 19.591], [2.179, 4.373, 20.131], [0.46, 6.348, 14.802], [5.628, 0.66, 23.83], [3.522, 8.879, 17.621], [2.366, 6.402, 16.247], [7.381, 1.807, 23.414], [5.462, 1.76, 19.72], [9.133, 9.72, 22.305], [6.145, 1.359, 16.01], [9.14, 5.913, 23.836], [3.891, 3.056, 21.826], [9.208, 9.429, 20.269], [3.889, 5.583, 22.022], [4.307, 1.959, 15.802], [3.693, 6.564, 19.133], [5.715, 4.296, 20.109], [9.383, 0.576, 15.518], [9.124, 3.104, 23.79], [7.379, 3.054, 21.829], [2.135, 9.725, 22.299], [8.569, 7.923, 18.245], [0.383, 5.581, 22.021], [2.295, 5.47, 18.185], [5.516, 9.684, 20.238], [0.488, 3.153, 19.764], [9.034, 3.791, 19.928], [10.334, 1.876, 18.384], [0.863, 9.692, 17.894], [9.115, 4.125, 17.474], [9.664, 5.937, 16.262], [0.381, 8.306, 21.821], [7.389, 7.061, 23.413], [5.612, 5.674, 18.59], [7.391, 8.305, 21.824], [7.802, 0.542, 19.039], [0.176, 1.991, 13.713], [1.132, 7.166, 18.462], [9.637, 9.316, 14.377], [10.202, 5.2, 13.047], [0.555, 4.417, 18.138], [0.888, 3.627, 12.961], [5.778, 6.947, 16.852], [1.368, 1.55, 15.965], [8.996, 6.369, 11.989], [5.138, 8.652, 16.681], [6.438, 9.588, 17.602], [8.141, 8.847, 15.598], [7.402, 4.601, 12.479], [7.506, 5.335, 17.767], [3.938, 0.792, 14.259], [1.834, 8.249, 16.939], [1.597, 1.029, 17.88], [2.872, 4.079, 12.75], [7.411, 5.944, 14.806], [1.478, 4.567, 14.729], [3.422, 5.3, 14.403], [7.864, 7.009, 16.507]]}, "structure_after_r2SCAN": {"cell_angstrom": [10.5, 10.5, 29.0], "elements": "O O O O O O Si Si Si O O O Si O Si Si Si Si O O O O O Si O O O Si O O Si O O O Si O O O Si O O Si O O O O O Si Si O Si O O O O O Si O O Si O Si O Si Si Si O O Si O O O O Hf Hf O Hf Hf O O Hf O O O Hf O O O O O O O Hf O Hf O O O O O Hf Hf O O O Hf Hf Hf O Hf O Hf O O O Hf O Hf O O O O O Hf O O O O O Hf O O Hf O Hf O O O Hf O O Hf Hf O O O O Sn O O Sn O O Sn Ga O O O O O Ga Sn O O O Sn Sn", "tags": "11001100000011010001100001110101101101101100000100001011100001010101011112222112122221212122212121222122211211112112121221211112221211111111221211111111111111111111111", "positions_angstrom": [[4.016, 9.064, 12.631], [3.315, 4.933, 10.306], [2.245, 6.961, 5.948], [9.739, 0.756, 5.162], [1.434, 0.69, 11.025], [7.299, 10.213, 10.115], [4.377, 3.445, 6.73], [8.325, 4.834, 6.51], [2.793, 5.748, 6.877], [3.972, 4.904, 6.098], [1.731, 2.239, 8.8], [9.006, 8.667, 5.49], [4.983, 9.898, 13.602], [2.598, 6.793, 13.268], [6.05, 4.673, 8.738], [6.568, 0.491, 11.392], [5.438, 9.182, 6.566], [8.047, 7.608, 6.287], [8.058, 1.578, 6.933], [3.294, 2.347, 10.794], [3.581, 7.44, 10.718], [2.16, 9.079, 7.699], [0.265, 2.458, 6.738], [9.608, 6.411, 8.521], [4.755, 3.789, 8.29], [7.056, 3.94, 9.8], [7.361, 7.098, 12.269], [0.641, 9.838, 11.309], [3.973, 8.956, 5.891], [1.054, 8.401, 15.236], [6.451, 1.424, 6.81], [7.233, 1.975, 11.6], [5.343, 8.899, 14.778], [10.213, 9.863, 7.369], [10.79, 1.844, 15.203], [0.807, 3.254, 11.03], [1.187, 9.284, 5.291], [5.531, 6.037, 9.441], [3.777, 3.764, 11.301], [9.506, 5.06, 7.623], [9.464, 6.098, 10.094], [6.813, 5.947, 13.311], [5.422, 9.258, 8.209], [1.712, 4.614, 7.349], [3.032, 2.526, 6.616], [6.487, 8.022, 6.16], [5.645, 2.652, 6.098], [3.931, 6.283, 9.67], [9.346, 2.083, 6.072], [3.34, 6.514, 8.189], [2.411, 8.58, 6.163], [6.914, 4.845, 7.357], [6.378, 10.306, 12.827], [8.411, 7.38, 7.896], [0.233, 9.369, 9.813], [9.959, 10.043, 12.415], [1.752, 2.113, 10.386], [0.404, 7.352, 8.292], [8.251, 6.157, 5.573], [1.647, 2.975, 7.371], [6.047, 0.08, 6.007], [2.993, 7.946, 12.152], [5.942, 1.275, 8.343], [6.855, 3.528, 11.354], [10.173, 9.781, 5.748], [5.897, 10.427, 9.233], [8.738, 3.546, 5.589], [5.105, 0.389, 10.592], [0.667, 8.96, 8.313], [9.982, 3.143, 15.669], [1.576, 8.661, 11.89], [5.307, 3.708, 11.673], [4.569, 3.804, 15.143], [2.542, 4.462, 22.072], [9.539, 4.456, 22.078], [0.79, 0.32, 21.781], [0.795, 7.045, 23.174], [7.738, 8.933, 19.28], [6.348, 7.347, 19.373], [7.793, 5.571, 21.794], [7.965, 0.544, 16.758], [7.793, 0.322, 21.787], [6.044, 5.902, 23.605], [0.774, 3.042, 21.59], [4.291, 1.792, 23.173], [4.374, 4.277, 17.863], [2.54, 0.652, 23.59], [8.073, 2.62, 17.558], [6.039, 3.09, 23.558], [2.571, 9.284, 19.96], [2.55, 8.345, 23.537], [4.309, 8.294, 21.585], [0.786, 1.794, 23.172], [2.513, 1.797, 19.551], [4.3, 7.048, 23.173], [3.922, 1.586, 17.458], [9.546, 8.343, 23.55], [9.98, 7.514, 13.417], [2.546, 5.906, 23.596], [2.534, 3.092, 23.54], [6.046, 9.707, 22.069], [0.766, 8.589, 19.374], [9.542, 0.647, 23.598], [4.295, 0.322, 21.779], [6.05, 8.344, 23.548], [7.72, 2.307, 19.507], [4.444, 8.452, 19.484], [6.045, 4.456, 22.081], [5.228, 5.982, 13.375], [4.324, 2.853, 19.375], [2.573, 4.375, 19.903], [0.729, 6.387, 14.631], [6.037, 0.647, 23.596], [3.856, 8.882, 17.422], [2.77, 6.417, 16.054], [7.789, 1.794, 23.18], [5.875, 1.745, 19.473], [9.541, 9.706, 22.071], [6.482, 1.332, 15.812], [9.548, 5.9, 23.602], [4.299, 3.043, 21.592], [9.612, 9.42, 20.044], [4.297, 5.569, 21.788], [4.649, 1.945, 15.612], [4.052, 6.562, 18.946], [6.09, 4.272, 19.902], [9.757, 0.562, 15.45], [9.533, 3.09, 23.556], [7.787, 3.04, 21.595], [2.544, 9.711, 22.065], [8.921, 7.887, 18.047], [0.792, 5.568, 21.788], [2.672, 5.45, 17.999], [5.911, 9.681, 20.019], [0.886, 3.148, 19.535], [9.43, 3.775, 19.678], [10.745, 1.825, 18.218], [1.23, 9.669, 17.69], [9.465, 4.126, 17.292], [9.952, 5.953, 16.096], [0.789, 8.293, 21.588], [7.798, 7.047, 23.18], [5.964, 5.66, 18.408], [7.799, 8.292, 21.59], [8.192, 0.485, 18.808], [0.536, 1.907, 13.611], [1.489, 7.135, 18.231], [9.916, 9.339, 14.285], [10.398, 5.213, 12.977], [0.934, 4.4, 17.908], [1.073, 3.634, 12.936], [6.088, 6.918, 16.684], [1.756, 1.534, 15.838], [9.139, 6.357, 11.971], [5.468, 8.628, 16.499], [6.744, 9.546, 17.442], [8.41, 8.91, 15.495], [7.543, 4.607, 12.399], [7.837, 5.306, 17.593], [4.23, 0.735, 14.128], [2.195, 8.237, 16.734], [2.013, 0.98, 17.734], [3.051, 4.04, 12.722], [7.678, 5.964, 14.647], [1.692, 4.587, 14.668], [3.636, 5.308, 14.328], [8.162, 7.004, 16.343]]}, "run_times": ["melt and quench of 2 cells with the learned potential PET-MAD, 64 runs (167 atoms): 2,105 to 6,058 s each on 4 vCPUs (AMD EPYC, Intel Xeon).", "r²SCAN relaxation, 128 runs (167 atoms): 113 to 1,350 s each on 16 vCPUs (AMD EPYC, Intel Xeon).", "HSE06 single point, 4 runs (167 atoms): 551 to 1,048 s each on 16 vCPUs (Intel Xeon)."]}